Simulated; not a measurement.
{"formula": "NiPtZn2", "space_group": "Fm-3m", "property": "Bader charges", "method": {"name": "r²SCAN, with Bader's analysis of the density", "program": "our DFT code", "known_error": "In our tests on over 100 crystals, our DFT code's and VASP's mean charges of an element differed by 0.01 e in the median, and by about 0.3 e at most, in perchlorates, where our DFT code's match a calculation with all the electrons."}, "notes": ["A Bader charge is not an oxidation state: in a salt it's usually smaller, and in an alloy it also counts how the atoms share the space.", "Our own script averages the atoms' charges, and gives any maximum of the density on a bond between two like atoms of a non-metal or metalloid to those atoms.", "Electrons between the atoms, as in an electride, count as an atom's unless the density has a maximum there.", "The values leave out spin–orbit coupling."], "caution": "The crystal's structure or ground state is in some doubt; see the notes after the results.", "structure": {"cell": {"a": 5.926}, "sites": [["Ni", "4a", 0, 0, 0], ["Pt", "4b", 0.5, 0.5, 0.5], ["Zn", "8c", 0.25, 0.25, 0.25]], "relaxed_in": "r²SCAN", "starting_structure": "a calculated one from the Open Quantum Materials Database"}, "values": {"mean_charges_e": {"Ni": 0.02, "Pt": -1.02, "Zn": 0.5}, "mean_basin_volumes_Å3": {"Ni": 11.9, "Pt": 19.1, "Zn": 10.5}}, "ground_state": {"method": "r²SCAN", "program": "our DFT code", "energy_above_hull_meV_per_atom": 31, "magnetic_order": "ferromagnetic"}, "notes_on_the_results": {"notes": ["The remaining notes are on the crystal's structure and ground state.", "The crystal lies 31 meV per atom above another structure of this formula, one from OQMD in space group I4/mmm.", "DFT often gives a metal weak moments that the real one lacks, so this one's may not be real."]}, "run_times": {"this_property": ["Our DFT code, r²SCAN single point with Bader charges (4 atoms, 16×16×16 k-mesh, spin-polarised): 70 s on 4 vCPUs (Intel Xeon)."]}}